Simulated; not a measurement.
{"material": "amorphous SiO₂/largely crystalline HfO₂ with an oxide layer of La, at 3.6×10¹⁴ cations/cm²", "family": "thinner and thicker dipole layers between amorphous silica and largely crystalline hafnia", "design": {"dopant": "La", "codopant": null, "share": 50, "cations": 4}, "added_cations_1e14_per_cm2": {"La": 3.63}, "method": "Learned potentials made this structure. NEP89 quenched the two films, and PET-MAD relaxed them, and then, with every mass set to 25 u, melted the middle of the stack at 5000 K, held it at 3200 K for 4.5 ps, cooled it to 1400 K in 9 ps and then to 100 K, and relaxed it. r²SCAN at 500 eV (PAW, Γ point, dipole correction) then relaxed it for up to 12 steps, towards 0.12 eV/Å. Atoms tagged 0 stayed where the potentials put them, and those tagged 2 moved as one body. The undoped stacks' and crystalline oxides' values were calculated beforehand in the DFT code, with the same PAW files. A threshold shift is the vacuum step of a blank, which is the same stack with a layer of HfO₂, less this stack's. The blank's layer has as many cations as this one. What HSE06 adds to the blank is taken from a blank with eight. No cell was tested for whether bonds still join the silica to the hafnia.", "check_against_measurements": "At this dose the method failed its check. With La, Al and Y, mean shifts from the blank were 0.165 V off, where predicting no shift gives 0.166, though the three came out in the measured order. From the stack with no layer, which wasn't the check's zero, they were 0.05 V off. The measured values were interpolated or scaled from other doses, and the other elements and quantities are unchecked at this one. Measured with La alone, in other stacks: −55 mV for each 10¹⁴/cm² (Suarez-Segovia et al., IEEE Electron Device Letters), and −0.35 V from a cap of unknown dose (Sato et al., VLSI Symposium 2008).", "limits": "There is no silicon channel, gate metal or fixed charge, and the layer was put at the interface by hand. The potentials have no explicit long-range electrostatics. PET-MAD's energies favour large dipoles more than r²SCAN's do, so it probably exaggerates differences between layers. The slab's free faces can set its gap. The melt's height is fixed by an assumed volume for each oxide, which the added thickness mostly repeats.", "note": "This is one small glass. Its step scatters from glass to glass by 0.6 to 1.2 V, depending on the layer, so only the mean of many is a prediction. A state's shares are as the DFT code divides it among the atoms, and another division would give other shares.", "zero_of_the_shifts": "The blank only adds HfO₂ to HfO₂, which should shift nothing, yet its vacuum step lies 0.21 ± 0.05 V from that of the stack with no layer, for an unknown cause. So the zero of these shifts is unsure by about that much, and those from the blank were mostly more negative than the measured ones.", "threshold_shift_of_all_cells_V": {"mean": -0.358, "standard_error": 0.069, "cells": 128, "mean_from_the_stack_with_no_layer": -0.145}, "r2SCAN": {"vacuum_step_hafnia_less_silica_eV": -0.097, "slab_gap_eV": 4.258, "highest_filled_state_shares": {"O": 0.95, "Si": 0.0, "Hf": 0.05, "La": 0.0}, "lowest_empty_state_shares": {"O": 0.7, "Si": 0.23, "Hf": 0.03, "La": 0.03}, "threshold_shift_V": -1.502, "largest_force_left_eV_per_angstrom": 0.088, "dopants": {"La": {"effective_coordination_number": 5.14, "oxygen_bond_angstrom": 2.396, "share_of_its_oxygens_on_Si": 0.21, "share_of_its_oxygens_on_Hf": 0.79}}, "Si_O_Si_bridges": 42, "oxygens_on_one_Si": 12, "O_O_bonds": 0}, "structure_from_the_learned_potentials": {"cell_angstrom": [10.5, 10.5, 28.0], "elements": "O O Si O O Si O Si Si O O O Si O O O O O O O O O O Si O O O O O Si Si O Si Si O O O O Si O O O O Si Si O Si Si Si O O Si Si O Si O O O Si O O O Si O Si O O Si O O O Si O O Hf O O O Hf O Hf O O O O O O Hf O O Hf O O O O O Hf O Hf O Hf O Hf O Hf Hf O Hf Hf Hf O Hf O O Hf O O Hf O Hf O Hf O O O O O O O O Hf Hf O Hf O O O O Hf O Hf O O O La La O O La La O O O O", "tags": "1011100100000111101111000110011001011110001000101000001011010010000110101212212112111221121111211222112222122221212121221122122111121112222112121111111111", "positions_angstrom": [[6.868, 7.486, 11.389], [4.267, 9.809, 8.693], [4.523, 3.063, 12.681], [0.436, 7.719, 14.827], [3.926, 1.704, 13.271], [1.011, 0.326, 6.645], [6.202, 9.382, 6.772], [8.196, 0.373, 12.005], [4.406, 6.244, 7.114], [1.91, 1.123, 5.544], [3.037, 5.492, 7.505], [6.726, 3.792, 5.085], [10.164, 8.204, 6.533], [1.177, 6.661, 9.884], [9.718, 0.319, 12.598], [9.094, 4.021, 10.943], [6.064, 3.222, 13.196], [7.624, 4.59, 7.503], [2.421, 9.011, 10.295], [7.01, 8.157, 14.119], [1.492, 2.838, 11.577], [2.694, 1.097, 10.045], [8.337, 10.475, 7.763], [10.288, 6.881, 9.074], [7.386, 8.302, 8.811], [2.12, 3.768, 9.293], [8.127, 9.678, 10.926], [5.408, 3.419, 7.366], [9.9, 5.67, 8.068], [2.05, 7.538, 10.924], [6.113, 7.82, 12.797], [10.489, 1.35, 7.351], [3.357, 1.663, 6.071], [2.646, 2.714, 10.435], [8.288, 2.269, 6.431], [0.527, 5.589, 13.061], [9.139, 0.874, 15.252], [2.754, 6.714, 13.992], [7.888, 8.178, 10.348], [9.252, 4.658, 5.581], [2.946, 2.609, 7.352], [0.332, 9.541, 5.92], [3.267, 6.574, 11.415], [2.288, 4.052, 7.68], [7.985, 3.82, 6.112], [8.599, 2.178, 9.067], [8.011, 3.0, 10.303], [4.647, 9.438, 7.152], [2.788, 10.2, 9.219], [0.233, 6.815, 5.898], [1.908, 10.267, 7.87], [6.268, 4.406, 8.356], [8.918, 1.454, 7.669], [4.84, 5.424, 5.748], [10.155, 1.1, 13.993], [10.433, 8.205, 8.147], [1.286, 7.99, 12.301], [6.673, 3.811, 9.807], [7.622, 9.087, 7.426], [9.201, 7.216, 10.238], [4.16, 0.255, 6.298], [5.475, 5.844, 8.323], [1.128, 6.987, 13.638], [4.175, 7.852, 6.904], [10.364, 5.351, 6.536], [8.543, 8.26, 6.373], [1.026, 4.237, 6.679], [3.754, 6.001, 12.885], [5.252, 6.485, 13.165], [4.233, 2.712, 5.154], [7.772, 1.808, 11.361], [5.255, 3.833, 5.77], [8.283, 2.105, 17.945], [6.59, 0.757, 22.855], [6.597, 2.646, 18.773], [6.594, 4.257, 22.865], [1.339, 0.755, 22.856], [5.89, 9.243, 16.686], [2.635, 9.498, 22.487], [9.658, 2.662, 13.578], [9.24, 3.98, 17.333], [9.361, 2.505, 21.096], [8.4, 9.868, 17.837], [2.604, 4.269, 19.21], [6.188, 1.214, 15.476], [9.032, 7.757, 22.908], [6.639, 6.004, 20.903], [7.374, 2.382, 14.481], [2.799, 2.84, 17.086], [6.635, 9.507, 20.898], [3.955, 4.358, 17.718], [3.167, 9.049, 17.787], [8.168, 3.74, 15.661], [10.265, 5.734, 17.226], [6.64, 2.514, 20.901], [0.53, 9.763, 17.078], [0.008, 3.879, 12.282], [1.387, 6.001, 20.903], [2.637, 2.501, 22.489], [6.591, 7.758, 22.857], [6.643, 9.299, 18.56], [5.783, 0.702, 19.038], [7.887, 9.504, 22.482], [4.107, 9.5, 21.096], [10.473, 0.755, 21.382], [7.888, 2.503, 22.486], [5.306, 5.856, 17.138], [7.888, 6.004, 22.489], [2.636, 5.999, 22.491], [10.472, 7.754, 21.383], [3.781, 7.751, 22.914], [9.681, 0.779, 17.313], [3.785, 4.249, 22.915], [0.208, 2.569, 17.14], [5.222, 7.751, 21.386], [2.619, 5.97, 17.311], [4.11, 6.002, 21.103], [5.989, 9.874, 14.646], [1.339, 7.751, 22.859], [10.476, 4.254, 21.386], [0.162, 0.802, 19.212], [1.599, 9.644, 18.782], [9.032, 0.752, 22.907], [9.359, 9.505, 21.09], [0.06, 4.155, 19.242], [3.78, 0.746, 22.909], [1.39, 2.511, 20.902], [3.98, 9.801, 14.992], [5.311, 4.312, 19.336], [7.772, 7.457, 18.2], [6.498, 6.077, 18.745], [5.226, 4.254, 21.39], [5.419, 7.776, 19.288], [1.552, 2.544, 18.738], [5.357, 2.883, 17.284], [4.112, 2.504, 21.102], [1.386, 9.502, 20.9], [9.035, 4.252, 22.909], [5.221, 0.752, 21.384], [7.758, 4.484, 18.586], [1.206, 5.818, 18.725], [1.343, 4.254, 22.864], [0.549, 7.751, 19.098], [9.36, 6.004, 21.099], [3.932, 7.617, 16.311], [9.575, 7.917, 16.745], [1.184, 0.846, 14.257], [7.245, 0.428, 13.309], [2.815, 10.317, 13.066], [4.093, 0.88, 16.961], [3.686, 4.421, 13.13], [5.139, 9.126, 12.748], [4.118, 3.056, 11.045], [2.699, 0.884, 18.878]]}, "structure_after_r2SCAN": {"cell_angstrom": [10.5, 10.5, 28.0], "elements": "O O Si O O Si O Si Si O O O Si O O O O O O O O O O Si O O O O O Si Si O Si Si O O O O Si O O O O Si Si O Si Si Si O O Si Si O Si O O O Si O O O Si O Si O O Si O O O Si O O Hf O O O Hf O Hf O O O O O O Hf O O Hf O O O O O Hf O Hf O Hf O Hf O Hf Hf O Hf Hf Hf O Hf O O Hf O O Hf O Hf O Hf O O O O O O O O Hf Hf O Hf O O O O Hf O Hf O O O La La O O La La O O O O", "tags": "1011100100000111101111000110011001011110001000101000001011010010000110101212212112111221121111211222112222122221212121221122122111121112222112121111111111", "positions_angstrom": [[6.863, 7.531, 11.444], [4.267, 9.809, 8.693], [4.311, 3.099, 12.496], [0.275, 7.788, 14.745], [3.68, 1.742, 13.048], [1.011, 0.326, 6.645], [6.202, 9.382, 6.772], [8.056, 0.379, 12.001], [4.406, 6.244, 7.114], [1.91, 1.123, 5.544], [3.037, 5.492, 7.505], [6.726, 3.792, 5.085], [10.164, 8.204, 6.533], [1.177, 6.649, 9.857], [9.556, 0.393, 12.668], [9.05, 4.072, 10.866], [5.853, 3.265, 12.902], [7.624, 4.59, 7.503], [2.368, 9.02, 10.256], [6.788, 8.264, 14.17], [1.345, 2.766, 11.522], [2.605, 1.084, 10.023], [8.337, 10.475, 7.763], [10.288, 6.881, 9.074], [7.386, 8.302, 8.811], [1.948, 3.752, 9.242], [8.128, 9.707, 10.889], [5.408, 3.419, 7.366], [9.9, 5.67, 8.068], [2.011, 7.56, 10.899], [5.984, 7.817, 12.809], [10.489, 1.35, 7.351], [3.357, 1.663, 6.071], [2.49, 2.704, 10.371], [8.288, 2.269, 6.431], [0.362, 5.664, 12.964], [8.665, 1.057, 15.079], [2.588, 6.699, 13.904], [7.871, 8.189, 10.366], [9.252, 4.658, 5.581], [2.946, 2.609, 7.352], [0.332, 9.541, 5.92], [3.232, 6.622, 11.373], [2.288, 4.052, 7.68], [7.985, 3.82, 6.112], [8.599, 2.178, 9.067], [7.983, 3.01, 10.288], [4.647, 9.438, 7.152], [2.783, 10.196, 9.21], [0.233, 6.815, 5.898], [1.908, 10.267, 7.87], [6.268, 4.406, 8.356], [8.918, 1.454, 7.669], [4.84, 5.424, 5.748], [9.887, 1.287, 14.03], [10.433, 8.205, 8.147], [1.18, 8.032, 12.225], [6.634, 3.79, 9.792], [7.622, 9.087, 7.426], [9.191, 7.228, 10.229], [4.16, 0.255, 6.298], [5.475, 5.844, 8.323], [0.969, 7.038, 13.568], [4.175, 7.852, 6.904], [10.364, 5.351, 6.536], [8.543, 8.26, 6.373], [1.026, 4.237, 6.679], [3.659, 6.018, 12.844], [5.178, 6.427, 13.134], [4.233, 2.712, 5.154], [7.734, 1.844, 11.359], [5.255, 3.833, 5.77], [7.49, 2.252, 17.686], [5.764, 0.907, 22.582], [5.791, 2.792, 18.495], [5.767, 4.406, 22.592], [0.512, 0.905, 22.583], [5.172, 9.343, 16.458], [1.808, 9.647, 22.214], [9.514, 2.83, 13.535], [8.501, 4.132, 17.143], [8.534, 2.655, 20.823], [7.59, 9.988, 17.473], [1.819, 4.433, 18.953], [5.687, 1.316, 15.231], [8.205, 7.907, 22.635], [5.812, 6.153, 20.63], [6.986, 2.404, 14.306], [2.019, 3.014, 16.816], [5.809, 9.657, 20.625], [3.174, 4.52, 17.454], [2.402, 9.285, 17.531], [7.568, 3.893, 15.397], [9.467, 5.918, 16.961], [5.813, 2.663, 20.628], [-0.286, 9.872, 16.836], [-0.077, 3.929, 12.23], [0.56, 6.151, 20.63], [1.811, 2.651, 22.216], [5.764, 7.908, 22.584], [5.892, 9.431, 18.339], [5.0, 0.838, 18.739], [7.06, 9.653, 22.209], [3.28, 9.649, 20.823], [9.646, 0.905, 21.109], [7.061, 2.653, 22.213], [4.573, 5.976, 16.865], [7.061, 6.154, 22.216], [1.809, 6.149, 22.218], [9.646, 7.904, 21.11], [2.954, 7.901, 22.641], [8.905, 0.914, 17.178], [2.959, 4.399, 22.642], [-0.558, 2.709, 16.923], [4.395, 7.901, 21.113], [1.861, 6.145, 17.088], [3.283, 6.151, 20.83], [5.496, 9.955, 14.494], [0.512, 7.901, 22.586], [9.649, 4.404, 21.113], [-0.631, 0.93, 18.979], [0.807, 9.779, 18.519], [8.205, 0.901, 22.634], [8.532, 9.655, 20.817], [-0.733, 4.323, 18.975], [2.953, 0.896, 22.636], [0.563, 2.661, 20.629], [3.446, 9.919, 14.679], [4.508, 4.454, 19.059], [7.032, 7.595, 17.952], [5.743, 6.221, 18.482], [4.4, 4.403, 21.117], [4.621, 7.914, 18.987], [0.795, 2.715, 18.481], [4.585, 3.03, 16.984], [3.285, 2.654, 20.829], [0.559, 9.652, 20.627], [8.208, 4.402, 22.636], [4.394, 0.901, 21.111], [6.966, 4.613, 18.338], [0.413, 5.996, 18.456], [0.516, 4.404, 22.591], [-0.223, 7.908, 18.846], [8.533, 6.154, 20.826], [3.229, 7.796, 16.17], [8.776, 8.056, 16.337], [0.898, 1.029, 14.4], [6.946, 0.378, 13.159], [2.278, 10.525, 12.874], [3.309, 1.045, 16.657], [3.472, 4.435, 13.003], [4.898, 9.016, 12.667], [3.962, 3.143, 10.865], [1.893, 1.049, 18.588]]}, "run_times": ["melt and quench of 2 cells with the learned potential PET-MAD, 64 runs (154 atoms): 1,943 to 4,357 s each on 4 vCPUs (AMD EPYC, Intel Xeon).", "r²SCAN relaxation, 128 runs (154 atoms): 103 to 865 s each on 16 vCPUs (AMD EPYC, Intel Xeon).", "HSE06 single point, 4 runs (154 atoms): 361 to 417 s each on 16 vCPUs (AMD EPYC)."]}